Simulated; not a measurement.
{"formula": "La6ZnSi2", "space_group": "Immm", "property": "orbital make-up of the electronic states", "method": {"name": "r²SCAN, with Löwdin's projections of the states", "program": "our DFT code", "known_error": "In our tests on 61 crystals, our DFT code and VASP agreed within 0.05 eV on a centre and 1 point on a share nine times in ten, but another choice of orbitals often changes a share by 10 to 60% of itself, and typically moves a centre by 0.1 eV, or by 0.3 for an early metal's d and 0.7 for a metal's p."}, "notes": ["Our DFT code projects the states on free atoms' orbitals, made orthogonal by Löwdin's method, and our own script averages over energy, so counts and shares are approximate.", "A shell's centre is the mean energy of the middle 80% of its filled states, over all its element's atoms, and its marks are the means around their 10% and 90% points. Its count includes its share of the bonds, so a formally empty shell has one too.", "In our tests against measurement (in arXiv:1505.05245 and arXiv:2007.11150), r²SCAN put the d states of Zn and Cd 1.6 to 3.2 eV too high.", "Energies are from the Fermi level, and states are counted down to −12 eV, or −17 for La 5d, Zn 3d and Si 3p. A shell may have gaps between its marks, so its centre is a mean and needn't be a level. Weight in a distant band can pull a mark far out, and the centre too.", "Densities of states are of both spins, and are converged to about 5%, except beside narrow peaks and in dips. Those at the Fermi level are averaged over about 0.1 eV, so beside a steep edge they take in its tail.", "The rest of the states lies in shells that aren't named, such as most elements' outer s, or in no orbital, as between the atoms. Most metals' empty p shells aren't projected on, so their neighbours' counts and shares take in part of that weight.", "The d shell of La is wide enough to take in part of the neighbours' states, so its weight in the filled states and at the Fermi level can be too high.", "The f shell of La is empty in the free atom, so its count is mixed in from other states, and its weight in the filled states and at the Fermi level depends much on the projection."], "values": {"filled_shells": {"La 5d": {"electrons_per_atom": 2.3, "centre_eV": -1.27, "lower_mark_eV": -4.2, "upper_mark_eV": -0.2}, "La 4f": {"electrons_per_atom": 0.1, "centre_eV": -1.0, "lower_mark_eV": -3.3, "upper_mark_eV": -0.2}, "Zn 3d": {"electrons_per_atom": 9.9, "centre_eV": -6.88, "lower_mark_eV": -7.1, "upper_mark_eV": -6.7}, "Si 3p": {"electrons_per_atom": 2.8, "centre_eV": -2.07, "lower_mark_eV": -3.9, "upper_mark_eV": -0.8}}, "states_at_the_fermi_level_per_eV_per_atom": 0.79, "mean_states_per_eV_per_atom_in_ranges_from_the_fermi_level": {"−1.5 to 0 eV": 0.94, "−0.3 to 0 eV": 0.95, "0 to 0.3 eV": 0.92, "0 to 1.5 eV": 1.24}, "shares_at_the_fermi_level_percent": {"La 5d": 74, "La 4f": 7, "Si 3p": 6, "the rest": 13}, "states_at_the_fermi_level_per_eV_per_atom_of_its_element": {"La 5d": 0.87, "La 4f": 0.08, "Zn 3d": 0.015, "Si 3p": 0.21}}, "structure": {"cell": {"a": 10.034, "b": 10.367, "c": 10.523}, "sites": [["La", "8l", 0, 0.199, 0.2503], ["La", "8m", 0.2914, 0, 0.3275], ["La", "8n", 0.2624, 0.1725, 0], ["Zn", "2a", 0, 0, 0], ["Zn", "2c", 0.5, 0.5, 0], ["Si", "4g", 0, 0.3667, 0], ["Si", "4j", 0.5, 0, 0.113]], "relaxed_in": "r²SCAN", "starting_structure": "a calculated one from the Alexandria database"}, "ground_state": {"method": "r²SCAN", "program": "our DFT code", "energy_above_hull_meV_per_atom": 30, "magnetic_order": "none"}, "notes_on_the_results": {"notes": ["Within 1.5 eV of the Fermi level the density of states, per eV and atom and averaged over about 0.1 eV, is highest (1.87) at the upper end of that range. Within 1.5 eV of the Fermi level it is lowest (0.73) at −1.10 eV."]}, "run_times": {"this_property": ["Our DFT code, r²SCAN single point with density of states (18 atoms, 5×5×5 k-mesh, 9×9×9 k-mesh for the density of states): 85 s on 16 vCPUs (AMD EPYC)."]}}